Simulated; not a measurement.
{"material": "amorphous SiO₂/largely crystalline HfO₂ with an oxide layer of 50% Eu and 50% Lu, at 10.9×10¹⁴ cations/cm²", "family": "thinner and thicker dipole layers between amorphous silica and largely crystalline hafnia", "design": {"dopant": "Eu", "codopant": "Lu", "share": 50, "cations": 12}, "added_cations_1e14_per_cm2": {"Eu": 5.44, "Lu": 5.44}, "method": "Learned potentials made this structure. NEP89 quenched the two films, and PET-MAD relaxed them, and then, with every mass set to 25 u, melted the middle of the stack at 5000 K, held it at 3200 K for 4.5 ps, cooled it to 1400 K in 9 ps and then to 100 K, and relaxed it. r²SCAN in VASP at 420 eV (PAW, Γ point, dipole correction) then relaxed it for up to 12 steps, towards 0.12 eV/Å. Atoms tagged 0 stayed where the potentials put them, and those tagged 2 moved as one body. A threshold shift is the vacuum step of a blank, which is the same stack with a layer of HfO₂, less this stack's. The learned potential is poor for open 4f shells, so it melted Y in place of Eu, and only the DFT relaxation tells the two apart. There Eu is trivalent, with its 4f electrons held in the core, so their levels are left out of the gap. Our DFT code has no PAW file of Eu, Gd or Yb with 4f in the core, so VASP calculated these cells. The undoped ones are our DFT code's. The blank's layer has as many cations as this one. What HSE06 adds to the blank is taken from a blank with eight. No cell was tested for whether bonds still join the silica to the hafnia.", "check_against_measurements": "At this dose the method failed its check. With La, Al and Y, mean shifts from the blank were 0.37 V off, where predicting no shift gives 0.29, though the three came out in the measured order. From the stack with no layer, which wasn't the check's zero, they were 0.20 V off. The measured values were interpolated or scaled from other doses, and the other elements and quantities are unchecked at this one. No measured shift was compared for Eu. No measured shift was compared for Lu.", "limits": "There is no silicon channel, gate metal or fixed charge, and the layer was put at the interface by hand. The potentials have no explicit long-range electrostatics. PET-MAD's energies favour large dipoles more than r²SCAN's do, so it probably exaggerates differences between layers. The slab's free faces can set its gap. The melt's height is fixed by an assumed volume for each oxide, which the added thickness mostly repeats.", "note": "This is one small glass. Its step scatters from glass to glass by 0.6 to 1.2 V, depending on the layer, so only the mean of many is a prediction. A state's shares are of its weight inside VASP's PAW spheres, and another division would give other shares.", "zero_of_the_shifts": "The blank only adds HfO₂ to HfO₂, which should shift nothing, yet its vacuum step lies 0.41 ± 0.05 V from that of the stack with no layer, for an unknown cause. So the zero of these shifts is unsure by about that much, and those from the blank were mostly more negative than the measured ones.", "threshold_shift_of_all_cells_V": {"mean": -0.545, "standard_error": 0.083, "cells": 128, "mean_from_the_stack_with_no_layer": -0.135}, "r2SCAN": {"vacuum_step_hafnia_less_silica_eV": -1.484, "slab_gap_eV": 4.127, "highest_filled_state_shares": {"O": 0.89, "Si": 0.0, "Hf": 0.07, "Eu": 0.03, "Lu": 0.01}, "lowest_empty_state_shares": {"O": 0.25, "Si": 0.04, "Hf": 0.36, "Eu": 0.26, "Lu": 0.09}, "threshold_shift_V": -0.172, "largest_force_left_eV_per_angstrom": 0.19, "dopants": {"Eu": {"effective_coordination_number": 5.33, "oxygen_bond_angstrom": 2.279, "share_of_its_oxygens_on_Si": 0.46, "share_of_its_oxygens_on_Hf": 0.54}, "Lu": {"effective_coordination_number": 5.32, "oxygen_bond_angstrom": 2.19, "share_of_its_oxygens_on_Si": 0.39, "share_of_its_oxygens_on_Hf": 0.61}}, "Si_O_Si_bridges": 38, "oxygens_on_one_Si": 20, "O_O_bonds": 0}, "structure_from_the_learned_potentials": {"cell_angstrom": [10.5, 10.5, 30.0], "elements": "O Si O O Si O O O O O O O Si Si O O Si Si O O Si O O O O O O Si Si O Si Si O Si Si Si O Si O O O Si Si O O O O O Si Si O O Si Si O O O O O O Si O O O O Si O O O O Si O O O O Hf O O Hf O O O O O O O Hf O O O O O O Hf O O O O Hf O O O Hf Hf O O Hf Hf O O O O O O O O Hf O Hf O Hf Hf O Hf O Hf O Hf O Hf Hf O Hf O O Hf O Hf Hf O O Hf O Hf O O O Eu O Eu Eu Lu Lu O O O O O Eu Eu O O O O Lu O O O Eu O Lu O Lu Lu", "tags": "111010100010011100000100100111111011000101011111000100100001010010110010122222112211112221212122112212111122211111121222122221212111212122211211111111111111111111111111111111", "positions_angstrom": [[2.497, 6.219, 12.536], [1.919, 6.58, 11.016], [10.397, 1.412, 10.489], [10.174, 3.996, 5.098], [5.855, 6.846, 13.808], [6.128, 1.006, 5.576], [5.64, 1.747, 9.961], [4.032, 7.667, 8.199], [0.287, 7.834, 7.414], [8.171, 8.088, 7.764], [2.449, 5.38, 10.062], [9.475, 1.37, 5.489], [5.433, 10.312, 6.47], [2.146, 4.136, 9.072], [9.832, 8.688, 9.791], [8.381, 0.05, 11.862], [9.619, 8.668, 8.164], [2.504, 10.096, 6.732], [2.319, 4.42, 5.476], [2.261, 8.677, 5.93], [0.765, 8.012, 5.87], [6.947, 6.988, 9.83], [1.303, 0.606, 6.359], [10.314, 9.224, 5.259], [0.316, 6.775, 11.244], [5.412, 8.695, 6.153], [7.575, 3.194, 5.4], [9.848, 5.636, 15.435], [4.681, 1.449, 14.232], [6.034, 6.758, 12.216], [7.389, 6.622, 11.335], [8.804, 1.244, 10.863], [0.385, 4.058, 9.338], [4.936, 7.294, 6.895], [2.739, 6.899, 14.03], [1.206, 2.166, 11.041], [6.409, 2.52, 7.702], [6.594, 1.3, 8.764], [6.242, 6.45, 7.342], [2.358, 2.703, 9.916], [8.523, 5.543, 8.322], [9.95, 8.201, 11.355], [10.264, 0.127, 6.143], [8.076, 1.166, 9.411], [0.806, 3.393, 12.073], [3.743, 0.246, 14.822], [2.026, 8.291, 14.278], [8.434, 7.788, 11.891], [9.132, 2.937, 5.806], [0.816, 5.0, 5.73], [6.099, 10.469, 7.953], [2.407, 7.935, 10.305], [6.217, 2.586, 6.077], [9.75, 4.507, 8.196], [10.491, 9.083, 12.605], [9.269, 3.171, 7.411], [0.504, 5.069, 7.328], [4.152, 6.164, 6.019], [0.719, 6.55, 5.166], [4.329, 9.574, 10.241], [3.755, 4.588, 6.249], [6.394, 6.271, 19.592], [2.544, 9.824, 8.324], [3.454, 4.271, 7.813], [2.55, 5.625, 15.073], [7.463, 6.754, 8.335], [4.328, 7.271, 14.181], [8.436, 2.501, 11.865], [3.888, 0.28, 6.329], [4.923, 3.544, 5.751], [3.39, 8.75, 9.265], [9.679, 10.195, 7.606], [0.913, 9.301, 19.219], [2.795, 2.409, 22.882], [0.069, 2.401, 23.077], [4.199, 7.651, 23.372], [2.827, 0.652, 24.833], [8.079, 0.653, 24.833], [0.007, 4.281, 19.227], [9.563, 2.536, 19.278], [0.063, 5.898, 23.081], [8.073, 4.152, 24.848], [3.946, 4.271, 21.217], [1.113, 6.192, 18.995], [1.472, 1.137, 20.094], [0.108, 4.358, 14.734], [9.446, 4.148, 23.372], [2.823, 4.15, 24.842], [0.388, 0.646, 24.892], [1.229, 7.526, 21.142], [2.786, 5.895, 22.885], [3.023, 7.761, 16.943], [8.036, 5.895, 22.887], [7.866, 5.668, 20.829], [8.046, 2.411, 22.886], [0.069, 9.396, 23.073], [8.956, 9.157, 19.059], [5.565, 0.753, 13.027], [1.536, 2.4, 24.464], [8.076, 7.649, 24.838], [6.205, 8.9, 19.939], [5.634, 7.655, 24.902], [4.798, 7.686, 19.112], [10.241, 0.506, 19.215], [9.066, 5.903, 19.152], [6.862, 3.847, 20.491], [4.199, 4.152, 23.372], [6.788, 2.404, 24.469], [5.315, 9.4, 23.08], [6.592, 8.131, 14.432], [9.38, 0.563, 21.187], [8.403, 8.168, 16.52], [8.883, 7.624, 21.192], [4.169, 2.381, 19.172], [5.665, 7.474, 17.316], [0.384, 7.649, 24.897], [6.836, 3.906, 15.533], [5.639, 0.652, 24.894], [9.451, 7.647, 23.369], [5.632, 4.152, 24.901], [7.788, 9.634, 20.766], [4.205, 0.654, 23.368], [2.824, 7.648, 24.839], [6.783, 5.901, 24.472], [5.32, 2.404, 23.079], [8.04, 2.246, 20.726], [5.312, 5.903, 23.086], [10.364, 7.678, 19.698], [2.793, 9.399, 22.884], [2.527, 5.934, 20.756], [2.097, 6.143, 17.127], [9.274, 4.208, 21.23], [1.535, 9.396, 24.464], [3.6, 5.87, 18.897], [8.045, 9.399, 22.885], [2.885, 2.4, 20.73], [0.381, 4.147, 24.898], [9.456, 0.648, 23.367], [6.786, 9.4, 24.466], [3.888, 0.67, 21.245], [6.084, 10.266, 17.104], [1.532, 5.896, 24.468], [6.682, 0.807, 21.215], [8.072, 10.05, 17.092], [9.231, 6.35, 14.129], [3.892, 7.512, 21.068], [1.059, 1.767, 14.702], [5.169, 4.302, 19.208], [8.398, 2.958, 14.591], [4.269, 0.934, 11.192], [2.027, 3.644, 13.891], [8.685, 8.44, 14.223], [9.32, 4.203, 12.755], [6.217, 5.407, 14.464], [5.812, 2.187, 15.166], [3.839, 9.433, 18.979], [0.787, 3.88, 17.445], [8.102, 5.227, 11.478], [4.678, 8.919, 15.972], [5.381, 0.484, 19.279], [3.822, 2.595, 13.498], [6.291, 4.448, 17.329], [8.6, 4.987, 16.308], [0.278, 6.543, 16.383], [7.489, 6.466, 17.559], [7.744, 0.772, 19.048], [2.071, 1.035, 11.87], [1.523, 4.063, 20.484], [1.592, 10.362, 13.707], [9.867, 0.717, 17.236], [2.506, 9.509, 20.676], [8.39, 10.446, 15.057], [7.614, 1.181, 13.485], [10.19, 2.532, 16.069]]}, "structure_after_r2SCAN": {"cell_angstrom": [10.5, 10.5, 30.0], "elements": "O Si O O Si O O O O O O O Si Si O O Si Si O O Si O O O O O O Si Si O Si Si O Si Si Si O Si O O O Si Si O O O O O Si Si O O Si Si O O O O O O Si O O O O Si O O O O Si O O O O Hf O O Hf O O O O O O O Hf O O O O O O Hf O O O O Hf O O O Hf Hf O O Hf Hf O O O O O O O O Hf O Hf O Hf Hf O Hf O Hf O Hf O Hf Hf O Hf O O Hf O Hf Hf O O Hf O Hf O O O Eu O Eu Eu Lu Lu O O O O O Eu Eu O O O O Lu O O O Eu O Lu O Lu Lu", "tags": "111010100010011100000100100111111011000101011111000100100001010010110010122222112211112221212122112212111122211111121222122221212111212122211211111111111111111111111111111111", "positions_angstrom": [[2.457, 6.137, 12.454], [1.903, 6.534, 10.936], [10.459, 1.335, 10.273], [10.174, 3.996, 5.098], [5.914, 6.667, 13.688], [6.128, 1.006, 5.576], [5.705, 1.753, 9.995], [4.032, 7.667, 8.199], [0.287, 7.834, 7.414], [8.171, 8.088, 7.764], [2.474, 5.348, 10.01], [9.475, 1.37, 5.489], [5.433, 10.312, 6.47], [2.161, 4.111, 9.023], [9.852, 8.669, 9.776], [8.506, -0.04, 11.702], [9.619, 8.668, 8.164], [2.504, 10.096, 6.732], [2.319, 4.42, 5.476], [2.261, 8.677, 5.93], [0.765, 8.012, 5.87], [6.922, 6.975, 9.806], [1.303, 0.606, 6.359], [10.314, 9.224, 5.259], [0.293, 6.678, 11.14], [5.412, 8.695, 6.153], [7.575, 3.194, 5.4], [9.937, 5.542, 15.246], [4.791, 1.346, 14.161], [6.059, 6.507, 12.11], [7.421, 6.497, 11.248], [8.89, 1.169, 10.706], [0.4, 4.029, 9.313], [4.936, 7.294, 6.895], [2.791, 6.783, 13.928], [1.23, 2.09, 10.892], [6.409, 2.52, 7.702], [6.594, 1.3, 8.764], [6.242, 6.45, 7.342], [2.392, 2.656, 9.818], [8.523, 5.543, 8.322], [9.943, 8.106, 11.299], [10.264, 0.127, 6.143], [8.102, 1.131, 9.301], [0.825, 3.312, 11.923], [3.757, 0.22, 14.718], [2.192, 8.22, 14.235], [8.427, 7.687, 11.822], [9.132, 2.937, 5.806], [0.816, 5.0, 5.73], [6.099, 10.469, 7.953], [2.372, 7.919, 10.275], [6.217, 2.586, 6.077], [9.75, 4.507, 8.196], [10.5, 8.914, 12.59], [9.269, 3.171, 7.411], [0.504, 5.069, 7.328], [4.152, 6.164, 6.019], [0.719, 6.55, 5.166], [4.354, 9.508, 10.237], [3.755, 4.588, 6.249], [6.416, 6.202, 19.333], [2.544, 9.824, 8.324], [3.454, 4.271, 7.813], [2.624, 5.492, 14.951], [7.463, 6.754, 8.335], [4.388, 7.067, 14.026], [8.555, 2.414, 11.736], [3.888, 0.28, 6.329], [4.923, 3.544, 5.751], [3.378, 8.734, 9.258], [9.679, 10.195, 7.606], [0.946, 9.215, 18.91], [2.81, 2.32, 22.536], [0.084, 2.312, 22.73], [4.214, 7.562, 23.026], [2.842, 0.564, 24.487], [8.094, 0.564, 24.487], [0.024, 4.217, 18.976], [9.605, 2.464, 18.918], [0.078, 5.809, 22.735], [8.088, 4.063, 24.501], [3.948, 4.163, 20.916], [1.117, 6.09, 18.768], [1.483, 1.044, 19.784], [0.196, 4.279, 14.527], [9.461, 4.059, 23.026], [2.838, 4.061, 24.496], [0.403, 0.557, 24.545], [1.256, 7.464, 20.835], [2.802, 5.806, 22.539], [3.083, 7.609, 16.829], [8.051, 5.807, 22.54], [7.892, 5.583, 20.509], [8.061, 2.323, 22.54], [0.085, 9.307, 22.727], [8.998, 9.093, 18.768], [5.73, 0.567, 13.055], [1.552, 2.312, 24.118], [8.091, 7.56, 24.491], [6.236, 8.804, 19.618], [5.65, 7.567, 24.556], [4.812, 7.577, 18.81], [10.277, 0.421, 18.907], [9.088, 5.83, 18.858], [6.914, 3.764, 20.217], [4.214, 4.063, 23.025], [6.803, 2.315, 24.123], [5.331, 9.311, 22.734], [6.642, 7.973, 14.26], [9.4, 0.492, 20.859], [8.484, 8.036, 16.306], [8.919, 7.541, 20.874], [4.09, 2.286, 18.823], [5.719, 7.345, 17.061], [0.4, 7.56, 24.551], [6.973, 3.764, 15.389], [5.654, 0.563, 24.548], [9.466, 7.558, 23.023], [5.647, 4.063, 24.554], [7.799, 9.557, 20.442], [4.22, 0.565, 23.022], [2.839, 7.56, 24.493], [6.798, 5.812, 24.126], [5.335, 2.316, 22.733], [8.083, 2.158, 20.382], [5.327, 5.815, 22.74], [10.396, 7.61, 19.4], [2.808, 9.31, 22.538], [2.533, 5.849, 20.463], [2.131, 5.997, 16.946], [9.318, 4.123, 20.895], [1.551, 9.307, 24.118], [3.6, 5.754, 18.637], [8.06, 9.31, 22.538], [2.874, 2.303, 20.414], [0.397, 4.059, 24.552], [9.471, 0.559, 23.02], [6.801, 9.312, 24.12], [3.894, 0.586, 20.916], [6.177, 10.136, 16.782], [1.547, 5.807, 24.122], [6.719, 0.738, 20.857], [8.146, 9.929, 16.834], [9.245, 6.213, 13.956], [3.905, 7.422, 20.752], [1.176, 1.752, 14.624], [5.18, 4.183, 18.922], [8.506, 2.805, 14.448], [4.317, 0.888, 11.239], [2.178, 3.551, 13.684], [8.709, 8.284, 14.073], [9.409, 4.116, 12.593], [6.309, 5.262, 14.385], [5.824, 2.149, 15.134], [3.863, 9.329, 18.665], [0.912, 3.86, 17.221], [8.203, 5.134, 11.315], [4.649, 8.804, 15.701], [5.398, 0.417, 18.899], [4.001, 2.428, 13.248], [6.478, 4.346, 17.157], [8.739, 4.851, 16.147], [0.354, 6.497, 16.155], [7.526, 6.357, 17.304], [7.814, 0.699, 18.707], [2.036, 0.976, 11.789], [1.533, 3.975, 20.217], [1.57, 10.281, 13.654], [9.936, 0.62, 16.941], [2.536, 9.427, 20.34], [8.497, 10.285, 14.825], [7.762, 1.06, 13.32], [10.28, 2.508, 15.911]]}, "run_times": ["melt and quench of 2 cells with the learned potential PET-MAD, 64 runs (174 atoms): 2,977 to 5,186 s each on 4 vCPUs (AMD EPYC, Intel Xeon).", "r²SCAN relaxation in VASP, 128 runs (174 atoms): 2,202 to 7,858 s each on 16 vCPUs (AMD EPYC, Intel Xeon).", "HSE06 single point in VASP, 4 runs (174 atoms): 1,638 to 2,605 s each on 16 vCPUs (AMD EPYC, Intel Xeon)."]}